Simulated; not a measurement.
{"formula": "Ba2TiOF6", "space_group": "Cc", "property": "surface energy and band edges", "of": {"face": "(1 1 0)", "terminations": ["2 F, with Ba at 0.78 Å beneath it as cut", "F, with 2 F at 0.54 Å beneath it as cut"]}, "method": {"name": "r²SCAN on a slab", "program": "dft"}, "notes": ["The cut breaks 19.1 Ba–F (2.62 to 3.05 Å) and 2.1 Ba–O (3.21 Å) bonds per nm², for the two new faces together.", "The slab's two sides differ, so its energy and stress are their means, and any pair of numbers is in the order of the terminations.", "The slab is bare and stoichiometric. A learned potential (PET-OMat) chose its cut.", "The remaining notes are on the crystal's structure and ground state.", "In a wide-gap oxide of Ti, V, Nb, Ta, Mo or W, the gap in r²SCAN is typically 0 to 15% below the measured edge of absorption, by our tests."], "caution": "Some of these results are doubtful; see the notes after them.", "structure": {"cell": {"a": 11.411, "b": 9.306, "c": 7.224, "beta": 126.73}, "sites": [["Ba", "4a", 0, 0.1203, 0], ["Ba", "4a", 0.2027, 0.3265, 0.655], ["Ti", "4a", 0.3767, 0.0063, 0.569], ["O", "4a", 0.3723, 0.0632, 0.7934], ["F", "4a", 0.0018, 0.1456, 0.3719], ["F", "4a", 0.0584, 0.4053, 0.1771], ["F", "4a", 0.1872, 0.0863, 0.8903], ["F", "4a", 0.2814, 0.1823, 0.3906], ["F", "4a", 0.3165, 0.4585, 0.0477], ["F", "4a", 0.4769, 0.1687, 0.209]], "relaxed_in": "r²SCAN", "starting_structure": "a measured one from the Crystallography Open Database", "slab": {"atoms": 60, "thickness_A": 19.6, "surface_cell": {"a": 7.22, "b": 7.36, "gamma": 62.4}}}, "values": {"mean_surface_energy_J_per_m2": null, "ionisation_energy_eV": null, "electron_affinity_eV": null}, "ground_state": {"method": "r²SCAN", "program": "dft", "energy_above_hull_meV_per_atom": 7, "magnetic_order": "none"}, "notes_on_the_results": {"notes": ["As cut, the slab has an electric field inside, from a polar cut or from charge that passes between its sides, and it wasn't relaxed. Another termination of this face needn't have one. Such a field tilts a slab's levels, and makes its energy depend on its thickness. So its figures are unreliable, and none is given as a value."], "on_the_method": {"known_error": "None applies, since it gives no value."}}, "run_times": {"this_property": ["The learned potential PET-OMat, first guess at the structure, which DFT may not use (20 atoms): 8 s on 4 vCPUs (Intel Xeon).", "The learned potential PET-OMat, screening and relaxations of candidate slabs, 5 runs (at most 128 atoms): from 2.1 min (1 face) to 13 min (12 faces) on 16 vCPUs, summing to 24 min.", "r²SCAN relaxation in a fixed cell, 2 runs (6 k-points, cell with vacuum, 9 steps): 47 s (60 atoms) and 1.7 min (100 atoms) on 16 vCPUs (AMD EPYC).", "r²SCAN single point, 15 runs: from 20 s (40 atoms, 30 k-points) to 7.0 min (60 atoms, 64 k-points, cell with vacuum) on 16 vCPUs (AMD EPYC), summing to 27 min.", "r²SCAN single point, 5 runs (20 atoms): from 19 s to 34 s (both of those: 45 k-points) on 4 vCPUs (AMD EPYC), summing to 2.1 min.", "r²SCAN single point with band energies (100 atoms, 9 k-points, bands at 17 k-points, cell with vacuum): 3.0 min on 16 vCPUs (AMD EPYC).", "r²SCAN single point with band energies, 2 runs (20 atoms, bands at 1 k-point): 14 s (3×3×3 k-mesh) and 16 s (18 k-points) on 4 vCPUs (AMD EPYC).", "HSE06 single point with band energies (20 atoms, 18 k-points, bands at 2 k-points): 30 s on 16 vCPUs (AMD EPYC).", "HSE06 single point (60 atoms, 4 k-points, cell with vacuum): 21 min on 16 vCPUs (AMD EPYC).", "Together these used 21 vCPU-hours.", "These runs were for 7 cuts of its faces together."]}}